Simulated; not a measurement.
{"formula": "Au3SnP7", "space_group": "P2_1/m", "property": "point defect", "of": {"defect": "Sn vacancy"}, "method": {"name": "r²SCAN supercell at one k-point, searched from several starting structures in PBEsol, corrected for its size, and set against HSE06's band edges", "program": "VASP 6.6.1, with our DFT code for the band edges and the permittivity, and pydefect 0.10.1 for the correction"}, "notes": ["Two or more of the vacancy's holes can bond the anions around it in many ways, and the search began from few of those. In our tests on cations' vacancies a wider one lowered some states by over 1 eV, and changed the stable charges of 25 of 38, mostly by adding a positive one low in the gap. So at the charges that hold that many holes the energy may be too high, and a stable charge or a level may be missing or wrong."], "caution": "Some of these results are doubtful; see the notes after them.", "structure": {"cell": {"a": 6.331, "b": 11.06, "c": 6.449, "beta": 108.72}, "sites": [["Au", "2e", 0.0715, 0.25, 0.3157], ["Au", "4f", 0.3146, 0.6, 0.6881], ["Sn", "2e", 0.69, 0.25, 0.9585], ["P", "2e", 0.2635, 0.25, 0.7146], ["P", "4f", 0.1653, 0.0788, 0.8337], ["P", "4f", 0.2004, 0.5882, 0.2908], ["P", "4f", 0.2812, 0.0917, 0.195]], "relaxed_in": "r²SCAN", "starting_structure": "a calculated one from the Materials Project"}, "values": {"host_band_gap_eV": 0.47, "stable_charges": [0, -1, -2, -3, -4], "further_charges_may_be_stable": true, "transition_levels": [{"charges": "0/-1", "above_valence_band_eV": 0.02, "below_conduction_band_eV": 0.46, "kind": "shallow acceptor"}, {"charges": "-1/-2", "above_valence_band_eV": 0.07, "below_conduction_band_eV": 0.41, "kind": "shallow acceptor"}, {"charges": "-2/-3", "above_valence_band_eV": 0.18, "below_conduction_band_eV": 0.29}, {"charges": "-3/-4", "above_valence_band_eV": 0.39, "below_conduction_band_eV": 0.08}], "formation_energy_with_fermi_level_at_valence_band_top_eV": {"0": 3.23, "-1": 3.25, "-2": 3.32, "-3": 3.49, "-4": 3.88}, "formation_energy_with_fermi_level_in_mid_gap_eV": 2.78, "growth_for_these_energies": {"favours_the_defect": "most", "chemical_potentials_from_elements_at_0_K_eV": {"Sn": -0.28}, "in_equilibrium_with": ["solid Au₂P₃ from the Materials Project", "solid AuP₁₀ (structure by analogy)"]}, "opposite_growth": {"chemical_potentials_from_elements_at_0_K_eV": {"Sn": -0.01}, "in_equilibrium_with": ["solid SnP from our own calculations", "solid Au₂Sn₃ from our own calculations"], "adds_to_formation_energy_eV": 0.27}, "unpaired_electrons": {"-2": 0, "-3": 1, "-4": 0}}, "ground_state": {"method": "r²SCAN", "program": "our DFT code", "energy_above_hull_meV_per_atom": 0, "magnetic_order": "none"}, "notes_on_the_results": {"notes": ["Charges from +2 to −4 were calculated, in a supercell of 66 atoms whose images lie 10.4 Å apart. There, at one mean-value k-point, away from Γ, VASP relaxed twelve defect structures with PBEsol, and then, with r²SCAN, the best at each charge that the defect held. A relaxation stops, often at its first step in the second functional, once it is predicted to gain under 4 meV more in the first or 8 meV in the second, and that gain is counted. One that runs out of steps may have up to 50 meV left. The size correction (after Kumagai and Oba) uses a static permittivity of 16.7 to 19.2 by axis, from our DFT code's perturbation theory with r²SCAN. That functional gives this crystal a direct gap of only 0.41 eV, so the permittivity is a rough one, from a coarse k-mesh that avoids the points of high symmetry.", "Aligned by the mean electrostatic potential, HSE06's valence-band top lies 0.25 eV below r²SCAN's, and its conduction-band bottom 0.09 eV above r²SCAN's, whose gap is 0.13 eV with the supercell's settings. These values leave out spin–orbit coupling, which widens the ground state's gap by 0.02 eV. Unless it is said below, a deep level stays put while those edges move, so its depth changes by that edge's shift.", "The level (0/−1) is shallow: no deeper state of its hole was found by a search that began in PBEsol, and a hydrogen-like model with a calculated band mass of 0.38 free-electron masses binds it by roughly 0.017 eV. The level (−1/−2) is shallow: no deeper state of its hole was found by a search that began in PBEsol, and a hydrogen-like model with a calculated band mass of 0.38 free-electron masses binds it by roughly 0.066 eV. At a charge of −2 and −3 the hole has a wide orbital made of the band's own states, so that hole's energy is counted from the valence-band top, and moves with it from r²SCAN to HSE06.", "At a charge of −2, its 3 nearest P (at first 2.65 Å away) move about 0.15 Å inwards, and its 3 nearest Au (at first 2.75 to 2.83 Å away) move about 0.25 Å inwards. At a charge of −3, with one unpaired electron and 39% of the atoms' spin on three Au and one P, its 3 nearest P (at first 2.65 Å away) move about 0.2 Å inwards, and its 3 nearest Au (at first 2.75 to 2.83 Å away) move about 0.2 Å inwards. At a charge of −4, its 3 nearest P (at first 2.65 Å away) move about 0.2 Å inwards, and its 3 nearest Au (at first 2.75 to 2.83 Å away) move by 0.1 to 0.3 Å inwards.", "The following capture's numbers are only for information, and aren't settled, since a carrier has a wide orbital, which so small a cell confines. At a charge of −2 the defect can capture an electron from the conduction-band bottom, which frees 0.29 eV. The atoms then move, by 1.2 amu^½ Å in mass-weighted distance, and give 0.03 eV to phonons, so the emission peaks at 0.26 eV. They relax too little within the cell for the phonons' energy to be told from noise, but by a classical estimate the band is 0.10 eV wide at half its height at 300 K. As it came, that energy is 32 meV, for a Huang–Rhys factor of 1.0, which is only for information. The two states' parabolas cross 0.50 eV up, which is the classical barrier to capture without light. Any error in HSE06's gap passes into these energies.", "That near the conduction-band bottom, and at so high a charge, (−2/−3) and (−3/−4) may not lie in the gap at all, given the error of the correction for the cell's size.", "The size correction reaches 2.5 eV, so the energy at a charge of −3 and −4 is less sure. The charge −3 is stable by only 0.11 eV, which is within this method's error, so it may not be stable at all.", "The remaining notes are on the crystal's structure and ground state.", "In r²SCAN, a gap as narrow as this crystal's is often half the real one, or less."], "on_the_method": {"known_error": "This sort of defect wasn't checked systematically, but donors' levels deeper than 0.1 eV were 0.4 eV from measured ones on average, and anion vacancies' 0.6 eV; formation energies were 0.5 eV off for Schottky and Frenkel pairs, nearly all in halides, and a like calculation of neutral oxygen vacancies was 0.8 eV off."}}, "run_times": {"this_property": ["Our DFT code, r²SCAN single point (22 atoms, 24 k-points): 18 s on 4 vCPUs (AMD EPYC).", "Our DFT code, HSE06 single point with band energies, 3 runs (22 atoms, 40 k-points): from 3.0 min (bands at 4 k-points) to 4.3 min (bands at 10 k-points) on 32 vCPUs (AMD EPYC), summing to 12 min.", "Our DFT code, r²SCAN single point with band energies (22 atoms, 48 k-points, bands at 4 k-points): 10 s on 16 vCPUs (AMD EPYC).", "Our DFT code, r²SCAN DFPT permittivity and Born charges with their ground state (22 atoms, 18 k-points): 3.5 min on 16 vCPUs (AMD EPYC).", "Our DFT code, r²SCAN DFPT Γ-point phonons with their ground state (22 atoms, 18 k-points): 26 min on 16 vCPUs (AMD EPYC).", "pydefect, finite-size charge corrections, 15 runs: 2 to 3 s each on 4 vCPUs (AMD EPYC), summing to 40 s.", "Its runs, timed or not, include those on the perfect crystal, and any on an element, but not those behind its hull of competing phases."]}}